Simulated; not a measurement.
{"formula": "CdZn3Se4", "space_group": "Amm2", "property": "surface energy and band edges", "of": {"face": "(1 0 0)", "terminations": ["CdZnSe2, with Zn2Se2 at 2.03 Å beneath it as cut", "Zn2Se2, with CdZnSe2 at 2.03 Å beneath it as cut"]}, "method": {"name": "r²SCAN+rVV10 on a slab, with HSE06 for the band edges that are marked so", "program": "dft", "known_error": "In our tests on ten faces, ionisation energies were on average 0.4 eV off in HSE06 and 0.8 in r²SCAN, and up to 1.1 and 1.7 too low (MgO), and seven faces' affinities 0.3 and 0.4 eV off on average, and up to 0.9 and 1.2; the surface energy is untested."}, "notes": ["The cut breaks 6.4 Zn–Se (2.45 to 2.49 Å) and 2.1 Cd–Se (2.59 Å) bonds per nm², for the two new faces together.", "The slab's two sides differ, so its energy and stress are their means, and any pair of numbers is in the order of the terminations.", "The slab is bare and stoichiometric. A learned potential (PET-OMat) chose its cut and starting positions, from which r²SCAN+rVV10 relaxed it, with its middle held. A reconstruction may have been missed.", "The remaining notes are on the crystal's structure and ground state.", "The gap in r²SCAN+rVV10 is typically 20 to 30% too narrow, by our tests."], "caution": "The crystal's structure or ground state is in some doubt; see the notes after the results.", "structure": {"cell": {"a": 4.057, "b": 8.147, "c": 11.548}, "sites": [["Cd", "2a", 0, 0, 0], ["Zn", "2a", 0, 0, 0.4969], ["Zn", "4e", 0.5, 0.2486, 0.2477], ["Se", "2b", 0.5, 0, 0.3722], ["Se", "2b", 0.5, 0, 0.8606], ["Se", "4d", 0, 0.2381, 0.6284]], "relaxed_in": "r²SCAN+rVV10", "starting_structure": "a calculated one from the Materials Project", "slab": {"atoms": 40, "thickness_A": 20.3, "surface_cell": {"a": 7.07, "b": 7.07, "gamma": 109.6}}}, "values": {"mean_surface_energy_J_per_m2": 0.5, "ionisation_energy_eV": [5.8, 5.9], "electron_affinity_eV": [4.34, 4.44], "ionisation_energy_hse06_eV": [6.11, 6.22], "electron_affinity_hse06_eV": [4.08, 4.19], "mean_tensile_surface_stress_averaged_over_directions_N_per_m": 0.4, "outer_atoms_move_out_from_slab_middle_A": [{"Cd": -0.34, "Zn": -0.6, "Se": 0.15}, {"Zn": -0.49, "Se": {"least": 0.0, "greatest": 0.4}}]}, "ground_state": {"method": "r²SCAN+rVV10", "program": "dft", "energy_above_hull_meV_per_atom": 19, "magnetic_order": "none"}, "notes_on_the_results": {"notes": ["The remaining notes are on the crystal's structure and ground state.", "Another structure of this formula, one from the Materials Project in space group P-43m, lies 6 meV per atom below the crystal."]}, "run_times": {"this_property": ["The learned potential PET-OMat, first guess at the structure, which DFT may not use (8 atoms): 10 s on 4 vCPUs (Intel Xeon).", "The learned potential PET-OMat, screening and relaxations of candidate slabs, 3 runs (at most 128 atoms): from 39 s (1 face) to 3.2 min (13 faces) on 16 vCPUs, summing to 5.1 min.", "r²SCAN+rVV10 single point, 12 runs (cell with vacuum): from 22 s (48 atoms, 9 k-points) to 42 s (64 atoms, 9 k-points) on 16 vCPUs (AMD EPYC), summing to 5.8 min.", "r²SCAN+rVV10 single point, 7 runs: from 8 s (8 atoms, 60 k-points) to 49 s (24 atoms, 10 k-points, cell with vacuum) on 4 vCPUs (AMD EPYC), summing to 3.3 min.", "r²SCAN+rVV10 relaxation in a fixed cell, 8 runs (cell with vacuum): from 20 s (24 atoms, 8 k-points, 4 steps) to 60 s (64 atoms, 4 k-points, 5 steps) on 16 vCPUs (AMD EPYC), summing to 5.4 min.", "r²SCAN+rVV10 single point with band energies, 4 runs (cell with vacuum): from 51 s (40 atoms, 9 k-points, bands at 13 k-points) to 80 s (64 atoms, 9 k-points, bands at 16 k-points) on 16 vCPUs (AMD EPYC), summing to 4.5 min.", "r²SCAN+rVV10 single point with band energies, 2 runs (8 atoms, bands at 1 k-point): 9 s (45 k-points) and 15 s (105 k-points) on 4 vCPUs (AMD EPYC).", "HSE06 single point with band energies (8 atoms, 105 k-points, bands at 1 k-point): 36 s on 16 vCPUs (AMD EPYC).", "HSE06 single point, 4 runs (cell with vacuum): from 4.5 min (24 atoms, 4 k-points) to 75 min (48 atoms, 4 k-points) on 16 vCPUs, summing to 2.4 h.", "Together these used 44 vCPU-hours.", "These runs were for 4 cuts of its faces together."]}}